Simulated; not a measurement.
{"formula": "Be2TeSe", "space_group": "I-42d", "property": "spin–orbit splittings at the band edges", "method": {"name": "r²SCAN with spin–orbit coupling", "program": "dft", "known_error": "In our tests on 11 semiconductors with no atom heavier than tellurium, r²SCAN's split-off energies were typically 5% under the measured ones (in Carrier and Wei, arXiv:cond-mat/0403409), while its gaps are usually too narrow, and its spin splittings have had only one test against measurement (Sakano et al., arXiv:1205.3005)."}, "notes": ["The bands, and so the gap, were made self-consistent with spin–orbit coupling, with no atom moved.", "The remaining notes are on the crystal's structure and ground state.", "The gap in r²SCAN is typically 20 to 30% too narrow, by our tests.", "With spin–orbit coupling a gap in r²SCAN is usually too narrow, so it needn't be nearer the real one than the gap without."], "structure": {"cell": {"a": 5.413, "c": 10.812}, "sites": [["Be", "8d", 0.2778, 0.25, 0.125], ["Te", "4a", 0, 0, 0], ["Se", "4b", 0, 0, 0.5]], "relaxed_in": "r²SCAN", "starting_structure": "a calculated one from the Alexandria database"}, "values": {"r²SCAN_gap_without_the_coupling_eV": 2.62, "r²SCAN_gap_with_the_coupling_eV": 2.43, "valence_top_at": "Γ", "conduction_bottom_at": "Γ", "valence_split_off_energy_eV": 0.7, "valence_spin_splitting_meV": 0, "valence_spin_splitting_coefficient_α_eV_Å": 0.06, "conduction_spin_splitting_meV": 0, "conduction_spin_splitting_coefficient_α_eV_Å": "under 0.05"}, "ground_state": {"method": "r²SCAN", "program": "dft", "energy_above_hull_meV_per_atom": 28, "magnetic_order": "none"}, "notes_on_the_results": {"notes": ["Without the coupling, the valence edge at Γ has three levels within 79 meV. With it, the second pair of levels there lies 55 meV lower than the first, and the third 727 meV lower. That fits one threefold level which the crystal field has split, with a split-off energy of 696 meV, though the levels' orbitals weren't examined.", "Without the coupling, the conduction edge isn't a threefold level that lies clear of the other bands, so it gets no split-off energy.", "Spins at the valence edge: the band's two branches lie within 1 meV of each other. Near Γ they part by 2αk, with a linear coefficient α of 0.06 eV Å across [0 0 1] and next to nothing along it. The spins turn the opposite way to k as k goes round the point, in Dresselhaus's pattern. Their component along any one axis makes up at most 50% of their squared length, with each direction of k weighted by its splitting squared.", "Spins at the conduction edge: the band's two branches lie within 1 meV of each other. Near Γ they have no splitting that is linear in k, or one with a coefficient under 0.05 eV Å."]}, "run_times": {"this_property": ["r²SCAN+SOC single point with band energies (8 atoms, 75 k-points, with a search for the band edges): 38 s on 16 vCPUs (Intel Xeon)."]}}